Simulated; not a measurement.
{"formula": "NiPtBi4", "space_group": "P2/m", "property": "optical response and colour of a metal", "method": {"name": "r²SCAN+rVV10", "program": "dft", "known_error": "In our tests on 21 metals, its reflectance near 633 nm missed the measured one by 4 percentage points in the median, but by 19 to 28 in copper, TiN and AuAl₂, and in an earlier test by 38 in VN."}, "notes": ["The spectrum is that of independent particles, without local fields or spin–orbit coupling. The free electrons' damping isn't calculated, but taken as 0.1 eV. The transitions between bands are smeared by 0.1 eV, and their lifetimes, which would smooth peaks and dips, are left out.", "A reflectance is a flat surface's at normal incidence, and the colour is that of its mirror reflection in daylight. They and ε are means over polarisations. The film is free-standing and has that mean ε, and the sunlight is AM1.5G. The sphere is far smaller than the wavelength, and a value for a range is a mean over photon energy.", "Local fields would change ε most for light polarised perpendicular to its layers.", "The lowest plasmon is taken as the first energy at which ε₁ rises through zero with an ε₂ under 2, or under 5 if that zero is sharp. The strongest peak of energy loss can lie far higher. Over 8 eV ε₁ often grazes zero, so the plasmon can be many eV wide, and another zero could have counted. Its energy hasn't been tested against measurement."], "structure": {"cell": {"a": 5.448, "b": 4.026, "c": 7.009, "beta": 90.28}, "sites": [["Ni", "1a", 0, 0, 0], ["Pt", "1f", 0, 0.5, 0.5], ["Bi", "2m", 0.2556, 0, 0.3183], ["Bi", "2n", 0.24, 0.5, 0.849]], "relaxed_in": "r²SCAN+rVV10", "starting_structure": "a calculated one from the Alexandria database"}, "values": {"unscreened_plasma_energy_of_free_electrons_eV": 5.95, "least_unscreened_plasma_energy_over_polarisations_eV": 5.03, "polarisation_of_plasmon_and_onset": "in the direction in which the crystal conducts best", "lowest_plasmon_eV": 15.82, "interband_onset_eV": null, "reflectance_percent": {"450 nm": 62, "550 nm": 66, "633 nm": 63, "650 nm": 63}, "permittivity_at_633_nm": {"ε1": -6.8, "ε2": 25}, "interband_ε2": {"0.5 eV": 105, "0.75 eV": 46, "1 eV": 31, "1.25 eV": 25, "1.5 eV": 21, "2 eV": 24, "3 eV": 12, "5 eV": 5.9}, "plasmonic_quality_−ε1/ε2_at_633_nm": 0.27, "colour_CIELAB": {"L*": 85, "a*": -2, "b*": 2, "C*": 3}, "sunlight_absorbed_by_an_opaque_piece_percent": 31, "daylight_through_a_10_nm_film_percent": 19, "width_of_hyperbolic_range_eV": 0.0, "absorption_of_a_small_sphere_in_water_um2_per_um3": {"400 to 700 nm": 14, "700 to 1350 nm": 4.4}, "mean_interband_ε2_from_800_to_2500_nm": 39}, "ground_state": {"method": "r²SCAN+rVV10", "program": "dft", "energy_above_hull_meV_per_atom": 47, "magnetic_order": "none"}, "notes_on_the_results": {"notes": ["The free electrons' plasma energy is 5.95 eV (6.7 along b, 6.0 at 14° from c and 5.0 at 14° from a). The plasmon is given for light polarised in the direction in which the crystal conducts best. With the transitions between bands, the lowest plasmon lies at 15.82 eV, where that polarisation's ε₁ rises through zero and ε₂, with the free electrons' part, is 0.79.", "For light polarised in the direction in which the crystal conducts best, the ε₂ of the transitions between bands is already over 1 at 0.3 eV, the lowest energy that is looked at, so no onset is given. A clear window, in which it stays under 1 just above the plasmon, is looked for only where the plasmon lies under 5 eV.", "At 633 nm, by axis, ε is −11 + 25i at 3° from c, −10 + 22i along b and 0.39 + 27i nearly perpendicular to the bc plane. Depending on the polarisation, the reflectance runs from 58 to 66%, a contrast of 8 points.", "The absorption of a small sphere of it in water has no strong, clear peak between 0.5 and 5 eV, but rises to 93 μm² per μm³ by 5 eV. The sphere's plasmon needs ε₁ near −3.5 and a small ε₂.", "From 1.56 eV to 1.97 eV, ε₁ is negative for one polarisation and positive for another. But to count as hyperbolic it has to be larger in size than ε₂ in both, and no such range is 0.05 eV wide. Within that stretch it comes nearest at 1.76 eV, where ε is −12 + 21i along b and 3.1 + 24i along a."]}, "run_times": {"this_property": ["r²SCAN+rVV10 single point with independent-particle optics (6 atoms, 384 k-points, 96-point k-mesh for the optics, 103 bands, k·p interpolation between the k-points): 48 s on 4 vCPUs (AMD EPYC)."]}}